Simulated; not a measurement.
{"formula": "Cu3S2", "space_group": "P-42_1m", "property": "plasma frequency and Fermi velocity", "method": {"name": "r²SCAN", "program": "The DFT code and BoltzTraP2 26.3.1", "known_error": "In our tests on 28 metals, its plasma frequencies missed the measured ones by 13% in the median and were mostly too high, most of all in the magnets Fe and FeSn, at 1.7 and 2.6 times the measured."}, "notes": ["BoltzTraP2 interpolated the bands from 135 irreducible k-points. The sums over the Fermi surface are at 300 K, without spin–orbit coupling. The plasma frequency is Drude's, unscreened. All electrons are taken to have one mean free path λ, which isn't calculated. Correlations that make electrons heavier are left out.", "These are the figures of the magnetic order that is given, and can change much with that order."], "caution": "The crystal's structure or ground state is in some doubt; see the notes after the results.", "values": {"plasma_frequency_eV": 1.88, "rms_fermi_velocity_1e5_m_per_s": 1.77, "resistivity_times_mean_free_path_1e-16_ohm_m2": 27.8, "lowest_plasma_frequency_eV": 1.84, "highest_plasma_frequency_eV": 1.95, "resistivity_times_mean_free_path_along_best_axis_1e-16_ohm_m2": 26.8, "resistivity_times_mean_free_path_along_worst_axis_1e-16_ohm_m2": 30.0, "spin_polarisation_of_current_percent": -2}, "structure": {"cell": {"a": 6.163, "c": 4.029}, "sites": [["Cu", "2a", 0, 0, 0], ["Cu", "4e", 0.1466, 0.6466, 0.2631], ["S", "4e", 0.276, 0.776, 0.7527]], "relaxed_in": "r²SCAN", "starting_structure": "a calculated one from the Alexandria database"}, "ground_state": {"method": "r²SCAN", "program": "dft", "energy_above_hull_meV_per_atom": 0, "magnetic_order": "ferromagnetic", "kind_of_order_is_decided_in_this_method": false}, "notes_on_the_results": {"notes": ["The plasma frequency is 1.84 eV in the ab plane and 1.95 along c, with a root mean square of 1.88.", "The resistivity times λ is 26.8 × 10⁻¹⁶ Ω m² in the ab plane and 30.0 along c, with a harmonic mean of 27.8.", "The mean plasma frequency is 1.32 eV for the majority spin and 1.34 eV for the minority spin, which add in squares. In these sums the two spins have 0.18 and 0.48 states per eV and atom, with root-mean-square velocities of 2.36 and 1.49 × 10⁵ m/s. With one relaxation time, the current's spin polarisation is 2%, in favour of the minority spin.", "The remaining notes are on the crystal's structure and ground state.", "The magnetic order is undecided, since a rougher run with opposed spins, which are slight within the atomic spheres, ended near or below parallel spins and wasn't followed up. DFT often gives a metal weak moments that the real one lacks, so this one's may not be real."]}, "run_times": {"this_property": ["r²SCAN single point with band energies, 3 runs (10 atoms, 588 k-points, spin-polarised): from 26 s (bands at 135 k-points) to 45 s (bands at 320 k-points) on 16 vCPUs (AMD EPYC), summing to 1.7 min.", "BoltzTraP2, band interpolation and Boltzmann transport, 2 runs (10 atoms, 9 bands): 5 s (64 irreducible k-points) and 5 s (135 irreducible k-points) on 4 vCPUs (AMD EPYC).", "Together these used 27 vCPU-minutes."]}}